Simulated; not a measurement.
{"material": "amorphous SiO₂/largely crystalline HfO₂ with an oxide layer of 75% Li and 25% Y", "family": "dipole layers between amorphous silica and largely crystalline hafnia", "design": {"dopant": "Y", "codopant": "Li", "share": 75}, "added_cations_1e14_per_cm2": {"Li": 5.44, "Y": 1.81}, "method": "Learned potentials made this structure. NEP89 quenched the two films, and PET-MAD relaxed them, and then, with every mass set to 25 u, melted the middle of the stack at 5000 K, held it at 3200 K for 4.5 ps, cooled it to 1400 K in 9 ps and then to 100 K, and relaxed it. r²SCAN at 500 eV (PAW, Γ point, dipole correction) then relaxed it for up to 12 steps, towards 0.12 eV/Å. Atoms tagged 0 stayed where the potentials put them, and those tagged 2 moved as one body. The undoped stacks' and crystalline oxides' values were calculated beforehand in the DFT code, with the same PAW files. A threshold shift is the vacuum step of a blank, which is the same stack with a layer of HfO₂, less this stack's.", "check_against_measurements": "This method missed its check: for six elements, differences between mean shifts were 0.32 V off, where 0.25 was allowed and predicting no change gives 0.44. That supports a large change's direction, and not its size. The other quantities are unchecked. No measured shift was compared for Li. Measured with Y alone, in other stacks: −0.14 V for 0.1 nm of its oxide, and −0.22 V for 0.7 nm (Zheng et al., IEEE Transactions on Electron Devices, 2022).", "limits": "There is no silicon channel, gate metal or fixed charge, and the layer was put at the interface by hand. The potentials have no explicit long-range electrostatics. PET-MAD's energies favour large dipoles more than r²SCAN's do, so it probably exaggerates differences between layers. The slab's free faces can set its gap. The melt's height is fixed by an assumed volume for each oxide, which the added thickness mostly repeats.", "note": "This is one small glass. Its step scatters from glass to glass by 0.6 to 1.2 V, depending on the layer, so only the mean of many is a prediction. A state's shares are as the DFT code divides it among the atoms, and another division would give other shares.", "zero_of_the_shifts": "The blank only adds HfO₂ to HfO₂, which should shift nothing, yet its vacuum step lies 0.26 ± 0.05 V from that of the stack with no layer, for an unknown cause. So the zero of these shifts is unsure by about that much, and those from the blank were mostly more negative than the measured ones.", "threshold_shift_of_all_cells_V": {"mean": -0.751, "standard_error": 0.082, "cells": 127, "mean_from_the_stack_with_no_layer": -0.49}, "r2SCAN": {"vacuum_step_hafnia_less_silica_eV": -1.229, "slab_gap_eV": 4.061, "highest_filled_state_shares": {"O": 0.93, "Si": 0.01, "Hf": 0.03, "Y": 0.01, "Li": 0.02}, "lowest_empty_state_shares": {"O": 0.39, "Si": 0.0, "Hf": 0.61, "Y": 0.0, "Li": 0.0}, "threshold_shift_V": 0.279, "largest_force_left_eV_per_angstrom": 0.116, "dopants": {"Li": {"effective_coordination_number": 3.02, "oxygen_bond_angstrom": 1.929, "share_of_its_oxygens_on_Si": 0.62, "share_of_its_oxygens_on_Hf": 0.56}, "Y": {"effective_coordination_number": 5.59, "oxygen_bond_angstrom": 2.286, "share_of_its_oxygens_on_Si": 0.55, "share_of_its_oxygens_on_Hf": 0.45}}, "Si_O_Si_bridges": 43, "oxygens_on_one_Si": 10, "O_O_bonds": 0}, "structure_from_the_learned_potentials": {"cell_angstrom": [10.5, 10.5, 28.0], "elements": "O O O O Si O O Si O O O Si O O Si O O Si O O O O O O O O O O Si O Si O Si O O Si O Si O O O O Si O Si O O Si O O Si Si Si O O Si O O O O O Si Si O Si Si O Si Si Si O O O O O O O O O O Hf Hf Hf Hf Hf O Hf O O Hf Hf O O O O O O O O Hf O O O Hf Hf O Hf O O Hf Hf O Hf O O Hf O O O O O O Hf O O Hf Hf Hf O O Hf Hf Hf O Hf O O O O O O O O O Y O O O Li O O Li Li Li Li Y O Li", "tags": "01000010101100001000110010110110011101110110101010101000111111100011011021212121222121112212122222112212122111122221211112211211211122221111122111111111111111", "positions_angstrom": [[1.927, 1.31, 7.872], [8.966, 8.36, 12.385], [3.949, 4.829, 6.101], [0.362, 1.265, 5.751], [1.901, 1.433, 6.239], [4.692, 8.739, 5.617], [5.359, 7.257, 12.032], [2.369, 4.428, 6.231], [8.031, 0.428, 12.431], [0.579, 6.617, 7.675], [10.017, 6.073, 12.695], [5.816, 4.945, 13.703], [9.398, 4.539, 7.452], [5.057, 4.369, 8.302], [8.849, 8.543, 6.297], [2.846, 0.21, 5.725], [0.158, 10.363, 12.195], [0.757, 1.27, 8.989], [10.086, 7.746, 5.576], [2.122, 8.178, 6.096], [0.933, 8.06, 11.406], [6.129, 3.878, 14.919], [7.41, 8.107, 5.664], [7.438, 3.297, 8.677], [2.943, 3.951, 10.783], [5.612, 6.641, 6.911], [4.737, 7.76, 9.517], [2.815, 9.79, 11.644], [5.364, 5.053, 6.871], [8.686, 3.627, 12.476], [4.276, 3.233, 11.422], [6.166, 9.104, 7.735], [8.04, 3.655, 7.2], [4.794, 6.04, 14.349], [0.478, 4.914, 9.817], [8.578, 8.257, 9.469], [9.86, 1.13, 8.184], [1.277, 9.659, 11.194], [3.834, 1.708, 11.711], [0.823, 2.408, 10.106], [2.357, 2.89, 5.678], [9.038, 9.666, 10.191], [5.848, 7.102, 10.534], [6.804, 4.389, 6.39], [1.308, 3.823, 10.737], [1.598, 4.3, 7.687], [5.078, 10.11, 12.678], [5.981, 8.136, 6.427], [5.576, 3.047, 10.451], [1.528, 5.65, 5.476], [4.23, 0.14, 11.461], [9.491, 1.085, 6.597], [6.191, 4.118, 9.423], [8.904, 10.156, 6.145], [3.611, 9.394, 7.923], [0.962, 7.053, 6.158], [2.827, 4.149, 15.198], [9.433, 7.033, 10.15], [7.105, 8.048, 10.052], [1.094, 10.353, 9.754], [6.387, 5.565, 10.136], [9.077, 9.946, 11.824], [3.434, 5.644, 15.172], [8.875, 8.168, 7.871], [4.966, 9.235, 8.814], [0.256, 5.11, 8.19], [2.502, 6.807, 14.676], [9.936, 4.424, 13.014], [3.306, 9.262, 6.324], [10.017, 7.28, 11.636], [4.916, 10.389, 9.976], [8.444, 2.309, 6.377], [2.636, 6.445, 22.462], [6.147, 0.37, 18.811], [2.632, 1.195, 22.464], [2.613, 9.464, 14.886], [6.134, 8.885, 22.52], [0.779, 0.067, 16.742], [4.381, 1.235, 20.51], [2.602, 0.024, 18.742], [9.635, 5.074, 20.99], [4.384, 2.488, 22.094], [0.886, 7.737, 22.092], [9.728, 4.104, 17.116], [7.883, 7.738, 22.092], [8.009, 5.309, 16.737], [0.949, 6.763, 18.424], [7.856, 7.917, 16.66], [7.884, 1.238, 20.509], [0.885, 2.487, 22.093], [0.851, 1.37, 18.292], [2.635, 8.885, 22.524], [9.802, 8.681, 14.994], [0.886, 3.959, 20.704], [0.88, 1.236, 20.508], [2.635, 3.636, 22.522], [9.633, 6.442, 22.462], [7.882, 6.487, 20.507], [0.985, 8.042, 16.852], [2.667, 9.3, 16.84], [6.133, 6.444, 22.462], [9.635, 3.633, 22.515], [2.702, 7.858, 18.6], [2.637, 10.324, 20.995], [9.68, 9.17, 16.946], [6.134, 1.195, 22.464], [6.134, 5.074, 20.991], [0.934, 2.827, 16.715], [9.572, 5.27, 18.826], [7.892, 6.676, 18.322], [4.251, 1.278, 18.418], [7.884, 9.21, 20.704], [6.134, 10.324, 20.994], [9.635, 8.882, 22.515], [6.135, 3.636, 22.519], [8.03, 1.24, 18.388], [4.382, 6.485, 20.505], [4.12, 5.517, 16.737], [4.456, 0.102, 16.832], [0.901, 5.308, 17.02], [6.119, 5.319, 18.693], [4.384, 3.958, 20.705], [4.384, 7.736, 22.092], [6.152, 7.932, 18.514], [9.675, 2.569, 18.48], [7.885, 2.488, 22.093], [6.13, 9.261, 16.868], [6.188, 4.15, 16.906], [4.384, 9.208, 20.705], [2.681, 5.314, 18.882], [2.604, 3.973, 17.318], [4.385, 6.828, 18.366], [9.636, 10.323, 20.992], [0.888, 9.21, 20.706], [2.635, 5.073, 20.992], [7.884, 3.96, 20.703], [4.615, 3.004, 17.432], [9.957, 4.232, 14.659], [2.531, 2.499, 18.676], [9.676, 0.032, 18.835], [7.942, 10.456, 16.852], [9.635, 1.191, 22.465], [0.883, 6.484, 20.508], [4.392, 8.085, 16.665], [4.233, 8.343, 13.778], [7.222, 5.689, 13.555], [4.915, 4.11, 12.626], [9.617, 7.8, 18.516], [0.837, 7.371, 15.103], [6.256, 8.932, 14.824], [7.545, 2.786, 17.196], [6.606, 10.428, 13.536], [1.191, 3.378, 14.803], [7.951, 2.177, 11.778], [0.804, 9.926, 14.474], [7.969, 7.579, 14.422], [0.84, 3.904, 12.299], [8.0, 3.932, 14.28]]}, "structure_after_r2SCAN": {"cell_angstrom": [10.5, 10.5, 28.0], "elements": "O O O O Si O O Si O O O Si O O Si O O Si O O O O O O O O O O Si O Si O Si O O Si O Si O O O O Si O Si O O Si O O Si Si Si O O Si O O O O O Si Si O Si Si O Si Si Si O O O O O O O O O O Hf Hf Hf Hf Hf O Hf O O Hf Hf O O O O O O O O Hf O O O Hf Hf O Hf O O Hf Hf O Hf O O Hf O O O O O O Hf O O Hf Hf Hf O O Hf Hf Hf O Hf O O O O O O O O O Y O O O Li O O Li Li Li Li Y O Li", "tags": "01000010101100001000110010110110011101110110101010101000111111100011011021212121222121112212122222112212122111122221211112211211211122221111122111111111111111", "positions_angstrom": [[1.927, 1.31, 7.872], [8.982, 8.281, 12.258], [3.949, 4.829, 6.101], [0.362, 1.265, 5.751], [1.901, 1.433, 6.239], [4.692, 8.739, 5.617], [5.448, 7.233, 11.993], [2.369, 4.428, 6.231], [8.082, 0.381, 12.379], [0.579, 6.617, 7.675], [10.033, 5.99, 12.595], [5.886, 4.81, 13.484], [9.398, 4.539, 7.452], [5.057, 4.369, 8.302], [8.849, 8.543, 6.297], [2.846, 0.21, 5.725], [0.204, 10.271, 12.171], [0.757, 1.27, 8.989], [10.086, 7.746, 5.576], [2.122, 8.178, 6.096], [0.955, 7.99, 11.3], [6.191, 3.637, 14.594], [7.41, 8.107, 5.664], [7.438, 3.297, 8.677], [2.958, 3.9, 10.599], [5.612, 6.641, 6.911], [4.745, 7.75, 9.504], [2.851, 9.708, 11.552], [5.364, 5.053, 6.871], [8.805, 3.495, 12.184], [4.247, 3.173, 11.295], [6.166, 9.104, 7.735], [8.04, 3.655, 7.2], [4.968, 5.914, 14.248], [0.484, 4.913, 9.81], [8.593, 8.239, 9.451], [9.86, 1.13, 8.184], [1.308, 9.592, 11.135], [3.78, 1.67, 11.632], [0.781, 2.4, 10.1], [2.357, 2.89, 5.678], [9.076, 9.644, 10.148], [5.879, 7.083, 10.483], [6.804, 4.389, 6.39], [1.337, 3.805, 10.669], [1.598, 4.3, 7.687], [5.079, 10.11, 12.651], [5.981, 8.136, 6.427], [5.583, 2.974, 10.38], [1.528, 5.65, 5.476], [4.228, 0.11, 11.43], [9.491, 1.085, 6.597], [6.193, 4.1, 9.409], [8.904, 10.156, 6.145], [3.611, 9.394, 7.923], [0.962, 7.053, 6.158], [2.923, 3.949, 14.859], [9.427, 6.97, 10.068], [7.12, 8.039, 10.017], [1.104, 10.348, 9.733], [6.405, 5.544, 10.106], [9.124, 9.882, 11.783], [3.517, 5.45, 14.882], [8.875, 8.168, 7.871], [4.966, 9.235, 8.814], [0.256, 5.11, 8.19], [2.598, 6.599, 14.334], [9.964, 4.329, 12.844], [3.306, 9.262, 6.324], [10.047, 7.204, 11.538], [4.95, 10.39, 9.959], [8.444, 2.309, 6.377], [2.676, 6.152, 22.124], [6.181, 0.06, 18.466], [2.672, 0.903, 22.127], [2.577, 9.258, 14.648], [6.174, 8.592, 22.183], [0.796, -0.177, 16.423], [4.421, 0.942, 20.173], [2.64, -0.235, 18.416], [9.675, 4.781, 20.652], [4.424, 2.196, 21.757], [0.926, 7.444, 21.754], [9.802, 3.876, 16.725], [7.923, 7.445, 21.754], [8.033, 5.043, 16.424], [0.983, 6.476, 18.099], [7.886, 7.672, 16.404], [7.924, 0.945, 20.172], [0.925, 2.194, 21.755], [0.882, 1.128, 17.948], [2.675, 8.593, 22.186], [9.822, 8.485, 14.733], [0.926, 3.666, 20.366], [0.92, 0.944, 20.171], [2.675, 3.344, 22.184], [9.673, 6.149, 22.125], [7.922, 6.195, 20.17], [1.021, 7.783, 16.557], [2.685, 9.045, 16.591], [6.173, 6.151, 22.124], [9.675, 3.34, 22.178], [2.735, 7.589, 18.313], [2.677, 10.031, 20.658], [9.711, 8.904, 16.68], [6.174, 0.902, 22.127], [6.174, 4.781, 20.654], [1.011, 2.571, 16.344], [9.635, 4.996, 18.483], [7.933, 6.391, 18.015], [4.284, 1.037, 18.081], [7.924, 8.918, 20.367], [6.174, 10.031, 20.657], [9.675, 8.589, 22.178], [6.175, 3.343, 22.181], [8.07, 0.986, 18.061], [4.422, 6.192, 20.168], [4.128, 5.285, 16.466], [4.483, -0.133, 16.512], [0.96, 5.056, 16.668], [6.152, 5.042, 18.381], [4.424, 3.666, 20.367], [4.424, 7.443, 21.754], [6.186, 7.66, 18.244], [9.701, 2.304, 18.058], [7.925, 2.196, 21.755], [6.174, 9.047, 16.655], [6.215, 3.905, 16.591], [4.424, 8.916, 20.368], [2.703, 5.032, 18.56], [2.658, 3.71, 16.977], [4.421, 6.579, 18.069], [9.676, 10.031, 20.655], [0.928, 8.917, 20.368], [2.675, 4.781, 20.654], [7.924, 3.667, 20.366], [4.632, 2.758, 17.101], [9.934, 4.026, 14.464], [2.563, 2.237, 18.346], [9.722, -0.229, 18.515], [7.996, 10.212, 16.54], [9.675, 0.899, 22.127], [0.923, 6.192, 20.17], [4.43, 7.863, 16.367], [4.303, 8.236, 13.683], [7.312, 5.478, 13.265], [4.83, 4.126, 12.452], [9.657, 7.518, 18.231], [0.968, 7.326, 14.712], [6.333, 8.794, 14.619], [7.469, 2.49, 16.912], [6.645, 10.366, 13.477], [1.281, 3.201, 14.443], [8.03, 2.048, 11.495], [0.813, 9.906, 14.364], [7.966, 7.392, 14.181], [0.945, 3.884, 12.25], [8.012, 3.625, 13.964]]}, "run_times": ["melt and quench of 2 cells with the learned potential PET-MAD, 64 runs (158 atoms): 1,985 to 5,179 s each on 4 vCPUs (AMD EPYC, Intel Xeon).", "r²SCAN relaxation, 127 runs (158 atoms): 90 to 595 s each on 16 vCPUs (AMD EPYC, Intel Xeon).", "HSE06 single point, 4 runs (158 atoms): 403 to 1,016 s each on 16 vCPUs (AMD EPYC, Intel Xeon)."]}